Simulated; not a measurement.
{"formula": "NiRh5Zn6", "space_group": "Immm", "property": "orbital make-up of the electronic states", "method": {"name": "r²SCAN, with Löwdin's projections of the states", "program": "our DFT code", "known_error": "In our tests on 61 crystals, our DFT code and VASP agreed within 0.05 eV on a centre and 1 point on a share nine times in ten, but another choice of orbitals often changes a share by 10 to 60% of itself, and typically moves a centre by 0.1 eV, or by 0.3 for an early metal's d and 0.7 for a metal's p."}, "notes": ["Our DFT code projects the states on free atoms' orbitals, made orthogonal by Löwdin's method, and our own script averages over energy, so counts and shares are approximate.", "A shell's centre is the mean energy of the middle 80% of its filled states, over all its element's atoms, and its marks are the means around their 10% and 90% points. Its count includes its share of the bonds, so a formally empty shell has one too.", "In our tests against measurement (in arXiv:1505.05245 and arXiv:2007.11150), r²SCAN put the d states of Zn and Cd 1.6 to 3.2 eV too high.", "Energies are from the Fermi level, and states are counted down to −12 eV, or −17 for Zn 3d. A shell may have gaps between its marks, so its centre is a mean and needn't be a level. Weight in a distant band can pull a mark far out, and the centre too.", "Densities of states are of both spins, and are converged to about 5%, except beside narrow peaks and in dips. Those at the Fermi level are averaged over about 0.1 eV, so beside a steep edge they take in its tail.", "The rest of the states lies in shells that aren't named, such as most elements' outer s, or in no orbital, as between the atoms. Most metals' empty p shells aren't projected on, so their neighbours' counts and shares take in part of that weight."], "values": {"filled_shells": {"Ni 3d": {"electrons_per_atom": 9.0, "centre_eV": -1.28, "lower_mark_eV": -2.8, "upper_mark_eV": -0.5}, "Rh 4d": {"electrons_per_atom": 8.7, "centre_eV": -2.0, "lower_mark_eV": -4.8, "upper_mark_eV": -0.5}, "Zn 3d": {"electrons_per_atom": 10.0, "centre_eV": -6.79, "lower_mark_eV": -7.2, "upper_mark_eV": -5.9}}, "states_at_the_fermi_level_per_eV_per_atom": 0.44, "mean_states_per_eV_per_atom_in_ranges_from_the_fermi_level": {"−1.5 to 0 eV": 1.43, "−0.3 to 0 eV": 0.59, "0 to 0.3 eV": 0.4, "0 to 1.5 eV": 0.24}, "shares_at_the_fermi_level_percent": {"Rh 4d": 63, "Ni 3d": 13, "Zn 3d": 2, "the rest": 22}, "states_at_the_fermi_level_per_eV_per_atom_of_its_element": {"Ni 3d": 0.67, "Rh 4d": 0.67, "Zn 3d": 0.02}}, "structure": {"cell": {"a": 4.191, "b": 5.944, "c": 12.574}, "sites": [["Ni", "2a", 0, 0, 0], ["Rh", "2d", 0.5, 0, 0.5], ["Rh", "4i", 0, 0, 0.3335], ["Rh", "4j", 0.5, 0, 0.165], ["Zn", "4h", 0, 0.2542, 0.5], ["Zn", "8l", 0, 0.2476, 0.1651]], "relaxed_in": "r²SCAN", "starting_structure": "a calculated one from the Alexandria database"}, "ground_state": {"method": "r²SCAN", "program": "our DFT code", "energy_above_hull_meV_per_atom": 0, "magnetic_order": "none"}, "notes_on_the_results": {"notes": ["Within 1.5 eV of the Fermi level the density of states, per eV and atom and averaged over about 0.1 eV, is highest (2.24) at −0.65 eV. It stays above half of that from −1.78 to −0.33 eV, which reaches beyond those 1.5 eV. Within 1.5 eV of the Fermi level it is lowest (0.15) at +0.70 eV."]}, "run_times": {"this_property": ["Our DFT code, r²SCAN single point with density of states (12 atoms, 9×9×9 k-mesh, 17×17×17 k-mesh for the density of states): 62 s on 16 vCPUs (AMD EPYC)."]}}